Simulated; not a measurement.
{"series": "AlH3I* → AlH3* + I*, on the clean faces of conductors", "what_changes": "the face", "about": "These values are gathered from the members' own records, and the series may have further members that aren't given here. A pair of members is compared in the methods that have both. The methods disagree on it if two put it in opposite orders, each by more than any stated margin, and it's otherwise too close to tell if one is within that margin. Signs are counted likewise. A percentage is null where the mean size is within the margin. Agreement between methods doesn't show that they're right.", "quantities": [{"quantity": "the reaction's energy, in eV", "methods_and_checks": ["Plane-wave PAW DFT. rev-vdW-DF2 made the structures and vibrations, from starts that learned potentials proposed, and r²SCAN+rVV10, optB88-vdW and RPBE are single points on those structures. optB88-vdW is close kin to rev-vdW-DF2, so their agreement shows little, and RPBE has no dispersion, so it binds large fragments too weakly. A star marks what is adsorbed. Each fragment is alone in its cell on a clean face, where a film that grows is crowded and rough. Energies are electronic, with no zero-point energy unless they say so. Against 9 binding energies of H, O and small molecules on Ru, Rh and Ir, derived from measurements, the mean absolute error was 0.33 eV (29% of the mean size) in rev-vdW-DF2, 0.49 (43%) in r²SCAN+rVV10, 0.33 (29%) in optB88-vdW and 0.29 (25%) in RPBE. In rev-vdW-DF2, all of them were too strong. RPBE's error is mostly that of NH₃ and two alkanes, which it binds too weakly or not at all. In rev-vdW-DF2, 7 differences between them of over 0.2 eV (0.61 on average) were 25% off, and 100% had the right sign. So rev-vdW-DF2 missed our pass mark (0.2 eV and 25%, with differences under 50% off and 85% right in sign). Trends between faces are barely tested. No measured case had a halogen, a precursor or a large ligand, or was on Mo or a compound. In all 26 whole reactions that were checked against tabulated enthalpies (of metal halides, carbonyls and RuO₄), all four methods put the way from the gaseous precursor to the film too far uphill, by a mean 1.6 to 1.9 eV a molecule (47% to 57% of the mean size). Their spread doesn't show this error, and how it's shared among the steps is unknown."], "members": [{"member": "Al₃Sc(111)", "note": "AlH3I* has a pose 0.51 eV lower in rev-vdW-DF2 that counts as broken, though its Al–I distance is only 3.46 Å, so its energy depends on where a bond is taken to end.", "rev-vdW-DF2": -0.66, "r²SCAN+rVV10": -0.61, "optB88-vdW": -0.61, "RPBE": -0.36}, {"member": "Al₃Ta(110)", "rev-vdW-DF2": -0.11, "r²SCAN+rVV10": -0.09, "optB88-vdW": -0.15, "RPBE": -0.16}, {"member": "Al₃Ti(110)", "rev-vdW-DF2": 0.03, "r²SCAN+rVV10": 0.03, "optB88-vdW": -0.02, "RPBE": -0.06}, {"member": "Cu(111)", "rev-vdW-DF2": -0.13, "r²SCAN+rVV10": -0.18, "RPBE": -0.1}, {"member": "D0₂₃-ZrAl₃(110)", "rev-vdW-DF2": -0.34, "r²SCAN+rVV10": -0.36, "optB88-vdW": -0.36, "RPBE": -0.39}, {"member": "γ-TiAl(110)", "note": "AlH3I* is 0.12 eV higher in rev-vdW-DF2 in the lowest pose found with no bond past the usual limit.", "rev-vdW-DF2": 0.48, "r²SCAN+rVV10": 0.56, "optB88-vdW": 0.5, "RPBE": 0.52}, {"member": "η₂-CuAl(001)", "rev-vdW-DF2": -0.01, "r²SCAN+rVV10": 0.13, "optB88-vdW": -0.03, "RPBE": 0.12}, {"member": "θ-CuAl₂(001)", "rev-vdW-DF2": 0.09, "r²SCAN+rVV10": 0.1, "optB88-vdW": 0.1, "RPBE": 0.11}, {"member": "θ-CuAl₂(101)", "rev-vdW-DF2": -0.32, "r²SCAN+rVV10": -0.31, "optB88-vdW": -0.34, "RPBE": -0.32}]}, {"quantity": "the barrier, as the rise from the reactants to the highest of them, the top and the products, in eV", "methods_and_checks": ["Plane-wave PAW DFT. rev-vdW-DF2 made the structures and vibrations, from starts that learned potentials proposed, and r²SCAN+rVV10, optB88-vdW and RPBE are single points on those structures. optB88-vdW is close kin to rev-vdW-DF2, so their agreement shows little, and RPBE has no dispersion, so it binds large fragments too weakly. A star marks what is adsorbed. Each fragment is alone in its cell on a clean face, where a film that grows is crowded and rough. Energies are electronic, with no zero-point energy unless they say so. Against 15 barriers of small molecules on Ru, Rh, Ir and NiAl, derived from measurements (three are those of functionals that match molecular beams, one of them RPBE), the mean absolute error was 0.41 eV (46% of the mean size) in rev-vdW-DF2, 0.50 (55%) in r²SCAN+rVV10, 0.35 (39%) in optB88-vdW and 0.16 (18%) in RPBE. On average rev-vdW-DF2 put the 7 from the gas 0.56 eV (77%) too low, the 5 splittings on the surface 0.29 eV (31%) too low and the 3 recombinations 0.28 eV (22%) too high. In rev-vdW-DF2, 29 differences between them of over 0.2 eV (0.87 on average) were 58% off, and 86% had the right sign. So rev-vdW-DF2 missed our pass mark (0.2 eV and 25%, with differences under 50% off and 85% right in sign). RPBE met it. Trends between faces are barely tested. No measured case had a halogen, a precursor or a large ligand, or was on Mo or a silicide. In all 26 whole reactions that were checked against tabulated enthalpies (of metal halides, carbonyls and RuO₄), all four methods put the way from the gaseous precursor to the film too far uphill, by a mean 1.6 to 1.9 eV a molecule (47% to 57% of the mean size). Their spread doesn't show this error, and how it's shared among the steps is unknown."], "members": [{"member": "Al₃Sc(111)", "note": "On the lowest proposed path DFT couldn't converge this step's saddle, so the barrier is only an estimate, which may be too high or too low. AlH3I* has a pose 0.51 eV lower in rev-vdW-DF2 that counts as broken, though its Al–I distance is only 3.46 Å, so its energy depends on where a bond is taken to end.", "r²SCAN+rVV10": 0.16, "optB88-vdW": 0.19, "RPBE": 0.41}, {"member": "Al₃Ta(110)", "rev-vdW-DF2": 0.13, "r²SCAN+rVV10": 0.16, "optB88-vdW": 0.12, "RPBE": 0.14}, {"member": "Al₃Ti(110)", "rev-vdW-DF2": 0.27, "r²SCAN+rVV10": 0.31, "optB88-vdW": 0.26, "RPBE": 0.25}, {"member": "Cu(111)", "rev-vdW-DF2": 0.13, "r²SCAN+rVV10": 0.14, "optB88-vdW": 0.11}, {"member": "D0₂₃-ZrAl₃(110)", "rev-vdW-DF2": 0.06, "r²SCAN+rVV10": 0.08, "optB88-vdW": 0.07, "RPBE": 0.07}, {"member": "γ-TiAl(110)", "note": "AlH3I* is 0.12 eV higher in rev-vdW-DF2 in the lowest pose found with no bond past the usual limit.", "rev-vdW-DF2": 0.52, "r²SCAN+rVV10": 0.62, "optB88-vdW": 0.53, "RPBE": 0.6}, {"member": "η₂-CuAl(001)", "rev-vdW-DF2": 0.41, "r²SCAN+rVV10": 0.39, "optB88-vdW": 0.47, "RPBE": 0.65}, {"member": "θ-CuAl₂(001)", "rev-vdW-DF2": 0.24, "r²SCAN+rVV10": 0.3, "optB88-vdW": 0.19, "RPBE": 0.22}, {"member": "θ-CuAl₂(101)", "rev-vdW-DF2": 0.16, "r²SCAN+rVV10": 0.2, "optB88-vdW": 0.14, "RPBE": 0.19}]}]}